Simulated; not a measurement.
{"formula": "Sc4Fe2In5", "space_group": "P2/m", "property": "magnetic ground state among collinear orders", "method": {"name": "r²SCAN", "program": "dft", "known_error": "On metals of V to Ni other than oxides and halides in our tests, it told rightly whether a magnet has a net moment or is an antiferromagnet in 82 of 96, made strong magnets' net moments 14% too large on average, and gave moments to 13 of 22 that have no magnetic order. Its competing phases and elements may have used any of our builds. Put on one zero, their energies agreed within 0.13 meV per atom in nine of ten, but about one magnetic run in fifty ended in another state."}, "notes": ["The moments are spins alone, and a site's is that within a sphere whose radius is about 0.4 of its atom's shortest bond.", "A label such as Sc1 counts that element's sites, in the structure's order.", "Moments that are too large can reverse the polarisation's sign, as they do in iron.", "r²SCAN puts the magnetic metals Cr, Fe and Co too low in energy beside many of their compounds, so one that has been made can seem unstable, most of all where that element is among its competing phases.", "In our tests r²SCAN made most magnetic metals' net moments too large, a few by over half. A weak moment can be several times too large, and even a large one may not be real."], "caution": "Some of these results are doubtful; see the notes after them.", "structure": {"cell": {"a": 7.489, "b": 3.344, "c": 9.193, "beta": 95.83}, "sites": [["Sc", "2m", 0.2814, 0, 0.5641], ["Sc", "2m", 0.3196, 0, 0.1567], ["Fe", "2n", 0.4342, 0.5, 0.3805], ["In", "1b", 0, 0.5, 0], ["In", "2n", 0.0506, 0.5, 0.3297], ["In", "2n", 0.3416, 0.5, 0.8555]], "relaxed_in": "r²SCAN", "starting_structure": "a calculated one from the Open Quantum Materials Database"}, "values": {"magnetic_order": "ferromagnetic", "kind_of_order_is_decided_in_this_method": true, "net_moment_μB_per_formula_unit": 2.62, "magnetisation_T": 0.13, "site_moments_μB": {"Sc1": -0.31, "Sc2": -0.22, "Fe": 2.3}, "spin_polarisation_at_fermi_level_percent": -30, "list_of_orders": [{"order": "parallel spins", "energy_meV_per_magnetic_atom": 0}, {"order": "spins opposed in none of the Fe–Fe pairs at 2.31 Å, none at 3.35 Å, all at 7.07 Å and all at 7.15 Å", "energy_meV_per_magnetic_atom": 5.9}, {"order": "spins opposed in none of the Fe–Fe pairs at 2.31 Å, none at 3.35 Å, all at 7.07 Å and none at 7.15 Å", "energy_meV_per_magnetic_atom": 7.5}, {"order": "spins opposed in none of the Fe–Fe pairs at 2.31 Å, none at 3.35 Å, none at 7.07 Å and all at 7.15 Å", "energy_meV_per_magnetic_atom": 7.6}, {"order": "spins opposed in all of the Fe–Fe pairs at 2.31 Å, none at 3.35 Å, none at 7.07 Å and none at 7.15 Å (1.4 to 2.3 μB on Fe)", "energy_meV_per_magnetic_atom": 293}]}, "ground_state": {"method": "r²SCAN", "program": "dft", "energy_above_hull_meV_per_atom": 90}, "notes_on_the_results": {"notes": ["By their coarse meshes of k-points, the list's energies can be several meV off.", "The polarisation is averaged over about 0.1 eV, and is negative since it favours the minority spin.", "The opposed moments on Sc are too small to count in the order's name, and over 0.5 μB they would make it ferrimagnetic.", "This is the lowest state found from 24 collinear starts. The list's distances and energies, per Fe, are from rougher runs with fewer k-points, on the structure relaxed from parallel spins. With the two compared states relaxed and with the full k-points, the best other state (spins opposed in none of the pairs at 2.31 Å, none at 3.35 Å, all at 7.07 Å and none at 7.15 Å) lies 4.3 meV per Fe higher. The list leaves out further states, from +100 up."]}}